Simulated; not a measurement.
{"formula": "TlCoTiS3", "space_group": "P2_1/m", "property": "electric field gradients and quadrupole couplings", "method": {"name": "r²SCAN", "program": "dft", "known_error": "In our tests on 74 crystals, none a known magnet or with a U, 83 quadrupole couplings lay typically 10% from the measured ones, but small ones can be far off, and in four salts with nearly degenerate d orbitals Fe's Mössbauer splittings were mostly 1.6 to 3 times too large."}, "notes": ["The gradients are for atoms at rest. Vzz is the tensor's principal value of largest size. A coupling is the size of eQVzz/h, for the isotope's tabulated quadrupole moment Q (Stone, IAEA, INDC(NDS)-0833, 2021). A site's number counts its element's sites in the structure's order.", "Spin–orbit coupling is left out, which can move the gradients at and beside Tl. In our tests it moved some heavy elements' by next to nothing, and Bi's in Bi₂Se₃ by over half.", "We haven't compared a gradient at Tl with measurement, so the known error doesn't cover it.", "The gradients are those of the magnetic state, whose order, uneven filling of the orbitals or slight distortion can give a site a gradient or an asymmetry that the structure's symmetry forbids. Where it makes a site's atoms differ, the largest is given. An NQR line leaves out the hyperfine field of that order, which would split it.", "The remaining notes are on the crystal's structure and ground state.", "A non-collinear magnetic order, of which none was calculated, may be lower.", "r²SCAN's large moments can open a gap in a chalcogenide or pnictide of Fe, Co or Ni that is really a metal, as FeSe is, though a real gap may also be over twice as wide.", "r²SCAN can choose the wrong magnetic order, or give one to a crystal that really has none."], "caution": "Some of these results are doubtful; see the notes after them.", "structure": {"cell": {"a": 7.868, "b": 3.532, "c": 9.889, "beta": 115.16}, "sites": [["Tl", "2e", 0.2946, 0.25, 0.2811], ["Co", "2e", 0.0687, 0.25, 0.6134], ["Ti", "2e", 0.7016, 0.25, 0.1637], ["S", "2e", 0.0906, 0.25, 0.8457], ["S", "2e", 0.5427, 0.25, 0.882], ["S", "2e", 0.7684, 0.25, 0.4236]], "relaxed_in": "r²SCAN", "starting_structure": "a calculated one from the Alexandria database"}, "values": {"sites": {"Tl": {"Vzz_1e21_V_per_m2": 10.6, "asymmetry": 0.89}, "Co": {"Vzz_1e21_V_per_m2": 1.89, "asymmetry": 0.81, "Vzz_axis": "at 36° to its shortest bond (to S)", "isotope": "59Co", "quadrupole_coupling_size_MHz": 19.2, "highest_NQR_line_MHz": 3.83}, "Ti": {"Vzz_1e21_V_per_m2": -1.96, "asymmetry": 0.16, "isotope": "49Ti", "quadrupole_coupling_size_MHz": 11.7, "highest_NQR_line_MHz": 2.5}, "S1": {"Vzz_1e21_V_per_m2": 3.3, "asymmetry": 0.17, "isotope": "33S", "quadrupole_coupling_size_MHz": 5.54, "highest_NQR_line_MHz": 2.78}, "S2": {"Vzz_1e21_V_per_m2": -1.32, "asymmetry": 0.41, "isotope": "33S", "quadrupole_coupling_size_MHz": 2.21, "highest_NQR_line_MHz": 1.13}, "S3": {"Vzz_1e21_V_per_m2": -2.71, "asymmetry": 0.32, "isotope": "33S", "quadrupole_coupling_size_MHz": 4.54, "highest_NQR_line_MHz": 2.31}}}, "ground_state": {"method": "r²SCAN", "program": "dft", "energy_above_hull_meV_per_atom": 0, "magnetic_order": "antiferromagnetic"}, "notes_on_the_results": {"notes": ["By Löwdin's projections, Co's d orbitals hold 7.71 electrons, and dxy + dx²−y² − (dxz + dyz)/2 − dz² is +0.13, with z along the axis of Vzz. These counts move charge from anions to cations, so they compare only between sites with like neighbours, and to about 0.03 electron. A positive imbalance makes Vzz more positive, but uneven p orbitals, which aren't counted, often outweigh it.", "Where the asymmetry is near 1, Vzz's sign and axis say little.", "The remaining notes are on the crystal's structure and ground state.", "The crystal's relaxation moved far from the starting structure."]}, "run_times": {"this_property": ["r²SCAN single point with electric field gradients (12 atoms, 192 k-points, spin-polarised): 44 s on 16 vCPUs (Intel Xeon).", "r²SCAN single point (12 atoms, 192 k-points, spin-polarised): 1.8 min on 16 vCPUs (Intel Xeon).", "Together these used 41 vCPU-minutes."]}}